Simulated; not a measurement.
{"property": "migration barrier, by several methods", "host": "SiC", "host_structure": "3C", "defect": "interstitial Ta", "charge": 1, "unpaired_electrons": 0, "definition": "The highest point of the lowest path that was found on which the guest can travel without end in at least one direction, counted from the defect's lowest form (a form is a relaxed local minimum), at a fixed charge and spin. As for diffusion in equilibrium, the path needn't pass through that form, though a guest that starts there has to get out of it first. The guest may take a host atom's site while that atom stays beside it (within 3.3 Å for the lowest form, unless the path has a lower one, and about 4.7 Å on the way, or 0.3 Å more in the larger cell). It leaves out the energy to form the defect, and any trapping at others. That path is r²SCAN's, for travel in all three dimensions. A rough first look in r²SCAN tried the charges +4, +3, +2, +1 and 0. This one was taken as the lowest of those over part of the gap. It needn't be the stable one at a given Fermi level.", "in_every_method": "The structures are r²SCAN's, in fixed supercells on the host's r²SCAN lattice, and the other methods' values are at those. A method shares the doubts of those that it builds on. There is no zero-point, thermal or spin–orbit term, and the two functionals have no added dispersion term. The values are for supercells with no spin polarisation, and a state with opposite moments on two parts of the defect can be lower. A charged cell has a uniform background, and no correction, which would nearly cancel in a barrier.", "check_against_measurements": "Only the two functionals were set against measurements of anything like this defect. The search can miss a lower form or path, which no later method would mend, and a measured barrier can include trapping or be along a harder direction.", "methods": [{"method": "r²SCAN", "program": "dft", "how": "Plane-wave PAW DFT, on the host's r²SCAN lattice, with the supercell fixed and all atoms free. Forms were relaxed from many starts and joined by climbing-image elastic bands, in r²SCAN at 420 eV, in 128 sites with one mean-value k-point. The search then went on from its low forms and hops in 250 sites with one mean-value k-point. In all it took 249 relaxations and 209 bands in r²SCAN. r²SCAN's barrier is from single points on the deciding structures, at 520 eV with 2×2×2 k-points. Those runs were made earlier, and aren't among the times below.", "known_error": "It missed 10 loosely measured barriers of interstitials, most in nitrides, by 0.43 eV on average (at worst 1.15 too low).", "doubts": ["Some of these results are doubtful; see the notes after them."], "barrier_eV": 1.24, "notes_on_the_results": {"doubts": ["r²SCAN's barrier changed by -0.30 eV from the smaller supercell to the larger, so it may not be converged in the cell's size.", "In r²SCAN, at the lowest form, the triplet lies only +0.33 eV from the closed shell before it relaxes, and it has a path only in the smaller cell. So this barrier may be an excited spin's."]}}, {"method": "HSE06", "program": "dft", "how": "r²SCAN's value, plus the change from r²SCAN to HSE06 in self-consistent single points, in 128 sites at 520 eV with one mean-value k-point.", "known_error": "With its own structures it did about as well as r²SCAN on those.", "doubts": ["Some of these results are doubtful; see the notes after them."], "barrier_eV": 1.27, "notes_on_the_results": {"doubts": ["In earlier runs, with the minimum in another orientation, r²SCAN's value in the smaller cell differed from the larger cell's by 0.22 eV. This and the later corrections are taken in the smaller cell."]}}, {"method": "RPA+ on r²SCAN's orbitals", "program": "dft", "how": "r²SCAN's value, plus the change from r²SCAN to exact exchange with random-phase correlation and a local short-range correction, evaluated once on r²SCAN's orbitals. That is for the whole cell of 128 sites at 500 eV, without the cores' correlation, at the one k-point (½, ½, ½).", "known_error": "It wasn't checked on this sort of defect, and was no nearer than r²SCAN to other guests' measured barriers. Another k-point moved its change by up to 0.24 eV in a test with a small gap, and by 0.03 or less in four others.", "doubts": ["Some of these results are doubtful; see the notes after them."], "barrier_eV": 1.16, "each_run_with_its_scf": ["23.2 minutes on 32 vCPUs, with 24 GiB", "24.8 minutes on 32 vCPUs, with 24 GiB"], "notes_on_the_results": {"doubts": ["r²SCAN's gap at that k-point is only 0.44 eV in one structure, and the RPA is unsure at small gaps."]}}, {"method": "RPA+ on HSE06's orbitals", "program": "dft", "how": "HSE06's value, plus the change from HSE06 to exact exchange with random-phase correlation and a local short-range correction, evaluated once on HSE06's orbitals. That is for the whole cell of 128 sites at 500 eV, without the cores' correlation, at the one k-point (½, ½, 0).", "known_error": "It wasn't checked on this sort of defect, and was no nearer than r²SCAN to other guests' measured barriers. Other k-points moved its change by up to 0.05 eV in five hops in Si and Ge.", "doubts": ["Some of these results are doubtful; see the notes after them."], "barrier_eV": 1.16, "each_run_with_its_scf": ["23.6 minutes on 32 vCPUs, with 39 GiB", "32.8 minutes on 32 vCPUs, with 39 GiB"], "notes_on_the_results": {"doubts": ["HSE06's gap at that k-point is only 0.28 eV in one structure, and the RPA is unsure at small gaps."]}}, {"method": "CCSD(T) embedded in RPA+", "program": "dft", "how": "The value in RPA+ on HSE06's orbitals, plus the change when coupled cluster with singles, doubles and perturbative triples replaces it for 60 electrons on and around 1 Ta, 9 Si and 6 C, in the same cell and at the same k-point. It keeps about 8 to 11 virtual natural orbitals for each occupied one, with an MP2 correction for more. The rest of the crystal stays in RPA+.", "known_error": "It wasn't checked on this sort of defect, and was no nearer than r²SCAN to other guests' measured barriers. A larger region or more virtual orbitals moved it by up to 0.03 eV in five simple closed-shell hops.", "barrier_eV": 1.33, "each_run_with_its_scf_and_rpa": ["68.9 minutes on 60 vCPUs, with 51 GiB", "66.8 minutes on 32 vCPUs, with 42 GiB"]}], "warnings_in_those_runs": {"correlation_precision": "With these settings, the correlated method runs partly below double precision."}, "structures": {"about": "r²SCAN's places in the smaller cell, in Å, of the atoms near the change, at the minimum and then at the saddle, where like atoms are paired by nearness. The saddle needn't lie beside the minimum, so the arrows needn't show a single hop, and an atom's periodic image may be nearer to the guest than the place that is shown. A star marks CCSD(T)'s region.", "unit_cell_ang": [[4.356, 0.0, 0.0], [0.0, 4.356, 0.0], [0.0, 0.0, 4.356]], "supercell_ang": [[0.0, 8.713, 8.713], [8.713, 0.0, 8.713], [8.713, 8.713, 0.0]], "atoms": ["Ta* 0.00 0.00 0.00 → 0.62 0.65 -0.50", "Si* 0.00 0.00 2.28 → 0.15 -0.33 1.38", "C* -1.21 -1.22 1.44 → -1.29 -1.30 1.62", "C* 1.03 -1.04 3.47 → 1.07 -1.09 3.53", "C* -1.03 1.03 3.47 → -1.09 1.09 3.52", "C* 1.21 1.21 1.44 → 1.24 1.27 1.54", "C* -1.24 1.24 -0.98 → -1.21 1.23 -1.02", "C* 1.24 -1.24 -0.98 → 1.23 -1.20 -1.09", "Si* -0.05 -2.37 2.40 → -0.03 -2.34 2.53", "Si* 2.36 0.05 2.40 → 2.28 0.01 2.49", "Si* 0.05 2.36 2.40 → 0.00 2.27 2.49", "Si* -2.36 -0.05 2.40 → -2.26 -0.01 2.49", "Si* -0.01 2.22 -1.96 → -0.03 2.31 -2.13", "Si* 2.22 -0.01 -1.96 → 2.30 -0.05 -2.14", "Si* 0.00 0.00 4.76 → -0.01 0.00 4.64", "Si* 2.22 2.22 0.24 → 2.30 2.30 0.35", "C 1.09 3.28 -0.85 → 1.08 3.22 -0.83", "C 3.28 1.09 -0.85 → 3.22 1.08 -0.83", "C 1.09 1.09 -3.01 → 1.08 1.09 -3.10", "Si 2.20 -2.20 0.25 → 2.15 -2.15 0.24", "Si 0.00 -2.23 -1.96 → 0.00 -2.20 -2.00", "Si -2.23 0.00 -1.97 → -2.20 0.00 -1.98", "C 1.10 -3.30 1.32 → 1.07 -3.27 1.34", "Si -2.20 2.20 0.25 → -2.19 2.19 0.23", "Si -2.22 -2.22 0.24 → -2.18 -2.19 0.25", "C 3.30 -1.10 1.32 → 3.28 -1.08 1.34"]}, "run_times": ["r²SCAN single point, in the DFT code, 3 runs (129 atoms): 11 to 13 s each on 16 vCPUs (AMD EPYC).", "HSE06 single point, in the DFT code, 2 runs (129 atoms): 52 to 56 s each on 16 vCPUs (AMD EPYC).", "RPA+ single point on r²SCAN's orbitals, in the DFT code, with no result (129 atoms): 21 s on 32 vCPUs (AMD EPYC).", "RPA+ single point on r²SCAN's orbitals, in the DFT code, 3 runs (129 atoms): 1,395 to 1,515 s each on 32 vCPUs (AMD EPYC).", "RPA+ single point on HSE06's orbitals, in the DFT code, 2 runs (129 atoms): 1,418 to 1,967 s each on 32 vCPUs (AMD EPYC).", "CCSD(T) within RPA+ single point on HSE06's orbitals, in the DFT code, with no result (129 atoms): 3,055 s on 32 vCPUs (AMD EPYC).", "CCSD(T) within RPA+ single point on HSE06's orbitals, in the DFT code (129 atoms): 4,134 s on 60 vCPUs (Intel Xeon).", "CCSD(T) within RPA+ single point on HSE06's orbitals, in the DFT code (129 atoms): 4,006 s on 32 vCPUs (AMD EPYC)."]}